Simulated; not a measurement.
{"material": "amorphous As₂₉Ge₁₉Si₁₁Se₄₁", "nominal_atomic_percent": {"As": 29.0, "Ge": 19.0, "Se": 41.0, "Si": 11.0}, "how_its_cells_were_made": "A learned potential (a NEP) cooled 6 melts of about 100 atoms (starting temperature 1200 K) at 0.7 K/ps, under 0.3 GPa, and another, PET-MAD, annealed them. VASP, in r²SCAN+rVV10 without spin, then relaxed each glass's atoms and volume at 0 K. The melts were cooled under a load, which was chosen to bring six trial glasses near their measured densities. So fast a quench leaves more disorder than a real glass has, and the composition may really crystallise or unmix.", "cell": "Number 4 of 6. One cell's values scatter about the glass's.", "atoms_in_the_cell": {"As": 30, "Ge": 19, "Se": 42, "Si": 11}, "structure": {"method": "A learned potential's quench, last relaxed in r²SCAN+rVV10 by our DFT code.", "cubic_cell_side_angstrom": 14.093, "positions_angstrom": {"As": [[3.22, 2.18, 4.37], [0.97, 2.43, 5.38], [0.71, 3.19, 8.67], [11.1, 0.68, 12.43], [0.58, 1.1, 7.41], [2.91, 9.2, 6.27], [8.01, 1.87, 4.67], [5.14, 4.23, 12.95], [10.41, 8.94, 8.8], [13.19, 13.83, 1.81], [2.28, 5.72, 12.65], [5.72, 1.66, 6.88], [10.41, 7.45, 2.38], [0.0, 9.95, 9.35], [10.76, 3.12, 10.2], [12.12, 8.68, 3.64], [10.81, 13.7, 2.43], [9.4, 5.02, 9.32], [5.11, 8.43, 7.0], [9.07, 1.99, 11.68], [2.0, 1.98, 12.81], [8.69, 5.41, 11.67], [0.86, 4.04, 2.1], [10.6, 12.71, 11.22], [12.79, 2.83, 2.16], [10.4, 7.25, 11.94], [9.26, 8.4, 6.63], [7.25, 7.3, 11.03], [10.48, 6.23, 6.34], [3.22, 3.72, 11.43]], "Ge": [[12.89, 4.32, 7.73], [3.38, 13.95, 5.29], [9.84, 0.57, 0.43], [9.94, 5.63, 4.03], [7.28, 9.89, 5.33], [2.38, 9.99, 8.55], [6.28, 13.32, 6.94], [13.66, 1.08, 3.84], [0.76, 13.04, 11.25], [2.2, 6.82, 6.13], [12.38, 9.16, 11.24], [3.23, 12.33, 8.83], [0.83, 4.01, 13.66], [12.49, 7.49, 5.77], [12.48, 9.31, 7.54], [10.4, 1.51, 3.98], [10.54, 9.92, 5.04], [7.81, 4.33, 4.17], [8.99, 11.84, 12.88]], "Se": [[6.16, 10.63, 1.41], [0.07, 5.81, 5.57], [3.68, 9.76, 13.27], [8.66, 13.12, 6.99], [11.82, 5.87, 1.24], [2.62, 9.62, 2.77], [4.22, 1.72, 8.75], [7.85, 13.42, 0.1], [11.58, 3.77, 4.09], [0.36, 1.31, 11.18], [1.43, 12.59, 4.99], [2.76, 5.54, 8.07], [7.86, 0.28, 10.5], [12.03, 11.29, 6.31], [10.96, 1.42, 8.54], [7.65, 2.66, 7.86], [13.72, 12.34, 9.22], [5.6, 11.95, 8.74], [6.74, 0.99, 2.86], [11.95, 0.66, 5.54], [2.25, 2.03, 2.14], [3.1, 12.72, 11.17], [7.14, 10.76, 11.78], [3.05, 12.84, 1.47], [5.59, 2.02, 13.8], [0.05, 11.88, 13.19], [13.74, 8.08, 12.97], [13.55, 11.49, 2.37], [6.51, 4.69, 2.21], [5.31, 12.51, 4.91], [6.77, 8.05, 3.75], [3.52, 6.14, 4.23], [5.71, 5.75, 9.94], [6.64, 5.16, 6.11], [9.29, 2.89, 0.85], [8.9, 10.99, 3.77], [10.64, 10.7, 0.15], [3.46, 8.66, 10.22], [6.63, 7.48, 13.37], [3.72, 5.36, 0.48], [13.24, 6.26, 9.29], [12.77, 4.21, 12.61]], "Si": [[12.05, 11.24, 12.47], [4.28, 7.09, 8.78], [3.89, 10.7, 1.21], [5.97, 9.67, 13.43], [8.78, 0.76, 8.48], [1.66, 11.69, 2.89], [5.46, 6.89, 5.19], [11.05, 6.77, 9.7], [7.06, 2.65, 1.33], [2.81, 0.31, 7.63], [12.23, 6.38, 13.15]]}}, "density": {"method": "The volume that VASP's r²SCAN+rVV10 gave after the learned potential's quench.", "known_error": "It was about 4% under the measured density in 32 chalcogenide glasses and films.", "g_per_cm3": 4.3}, "thermal_conductivity": {"method": "Calculated by the harmonic theory of Allen and Feldman, in r²SCAN+rVV10 without spin, by our plane-wave PAW DFT code. That relaxed the cell's atoms again at its volume, to 0.003 eV/Å, and found its force constants by perturbation theory, at 300 eV and Γ. They were interpolated to 4×4×4 wavevectors, with the long-ranged forces of the Born charges. A mode's diffusivity sums its couplings to the others by the heat flux, and we gave that sum's delta function a Gaussian's standard deviation of 0.46 meV, which is four spacings of the lower half of the modes. The modes have Bose–Einstein statistics, and the structure is frozen at every temperature. Anharmonicity, the long free paths of sound waves, any electrons' heat and a film's interfaces are left out.", "known_error": "It usually reads low, and it failed its check on changes. For about 35 chalcogenide glasses and films at room temperature, it gave a median of about 0.75 of the measured value, and 0.6 to 1.15 for eight in ten. Most bulk selenides read about 0.7, as did Ge₂Sb₂Te₅, the best-measured film, while one laboratory's films and two Te-rich glasses mostly read high. It followed the changes among bulk Ge–Ga–Se glasses, but among like tellurides it did worse than assuming none. Other temperatures are unchecked, and many such glasses soften or crystallise below 600 K.", "at_300_k_w_per_m_k": 0.173, "along_x_y_and_z_at_300_k_w_per_m_k": [0.188, 0.158, 0.173], "by_temperature_w_per_m_k": {"100 K": 0.154, "150 K": 0.165, "200 K": 0.169, "250 K": 0.172, "300 K": 0.173, "400 K": 0.174, "500 K": 0.175, "600 K": 0.175}}, "dielectric_response": {"method": "Perturbation theory in r²SCAN+rVV10 by our DFT code, on one shifted k-point, with the ions' part from the harmonic modes at Γ. One soft mode can dominate that part in a cell.", "known_error": "These weren't checked against measurements, and defect levels in a quenched cell's gap can inflate them. In 99 chalcogenide cells the electronic constant was a median 6% above that of a method in VASP, and the static one 9%. In this cell, the program warned that the k-points may be too few for this response.", "electronic_dielectric_constant": 9.16, "static_dielectric_constant": 12.3, "mean_born_charges_e": {"As": 0.04, "Ge": 1.72, "Se": -1.4, "Si": 2.27}}, "run_times": ["r²SCAN+rVV10 relaxation, perturbation theory with a field and Allen–Feldman sums in our DFT code (102 atoms): 1,237 s on 16 vCPUs (AMD EPYC)."]}